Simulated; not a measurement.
{"formula": "SrPdAgSb2", "space_group": "P4/nmm", "property": "optical response and colour of a metal", "method": {"name": "r²SCAN", "program": "dft", "known_error": "In our tests on 21 metals, its reflectance near 633 nm missed the measured one by 4 percentage points in the median, but by 19 to 28 in copper, TiN and AuAl₂, and in an earlier test by 38 in VN."}, "notes": ["The spectrum is that of independent particles, without local fields or spin–orbit coupling. The free electrons' damping isn't calculated, but taken as 0.1 eV. The transitions between bands are smeared by 0.1 eV, and their lifetimes, which would smooth peaks and dips, are left out.", "A reflectance is a flat surface's at normal incidence, and the colour is that of its mirror reflection in daylight. They and ε are means over polarisations. The film is free-standing and has that mean ε, and the sunlight is AM1.5G. The sphere is far smaller than the wavelength, and a value for a range is a mean over photon energy. The dip is the lowest clear local minimum from 390 to 750 nm, and its place is only rough.", "r²SCAN puts the filled d bands of Ag too high, so any transitions from them begin too low, in a true metal by some tenths of an eV.", "The lowest plasmon is taken as the first energy at which ε₁ rises through zero with an ε₂ under 2, or under 5 if that zero is sharp. The strongest peak of energy loss can lie far higher. Over 8 eV ε₁ often grazes zero, so the plasmon can be many eV wide, and another zero could have counted. Its energy hasn't been tested against measurement."], "structure": {"origin_choice": 2, "cell": {"a": 4.687, "c": 11.224}, "sites": [["Sr", "2c", 0.25, 0.25, 0.2526], ["Pd", "2c", 0.25, 0.25, 0.6201], ["Ag", "2a", 0.75, 0.25, 0], ["Sb", "2b", 0.75, 0.25, 0.5], ["Sb", "2c", 0.25, 0.25, 0.8555]], "relaxed_in": "r²SCAN", "starting_structure": "a calculated one from the Open Quantum Materials Database"}, "values": {"unscreened_plasma_energy_of_free_electrons_eV": 3.67, "least_unscreened_plasma_energy_over_polarisations_eV": 2.59, "polarisation_of_plasmon_and_onset": "across c", "lowest_plasmon_eV": 12.74, "interband_onset_eV": null, "reflectance_percent": {"450 nm": 36, "550 nm": 26, "633 nm": 39, "650 nm": 44}, "permittivity_at_633_nm": {"ε1": -1.5, "ε2": 5.4}, "dip_in_reflectance": {"wavelength_nm": 570, "reflectance_percent": 24}, "interband_ε2": {"0.5 eV": 58, "0.75 eV": 42, "1 eV": 23, "1.25 eV": 20, "1.5 eV": 12, "2 eV": 4.9, "3 eV": 10, "5 eV": 7.6}, "plasmonic_quality_−ε1/ε2_at_633_nm": 0.29, "colour_CIELAB": {"L*": 60, "a*": 10, "b*": -10, "C*": 14}, "sunlight_absorbed_by_an_opaque_piece_percent": 47, "daylight_through_a_10_nm_film_percent": 57, "width_of_hyperbolic_range_eV": 0.0, "absorption_of_a_small_sphere_in_water_um2_per_um3": {"400 to 700 nm": 20, "700 to 1350 nm": 9.3}, "mean_interband_ε2_from_800_to_2500_nm": 29}, "ground_state": {"method": "r²SCAN", "program": "dft", "energy_above_hull_meV_per_atom": 6, "magnetic_order": "none"}, "notes_on_the_results": {"notes": ["The free electrons' plasma energy is 3.67 eV (4.1 across c and 2.6 along c). The plasmon is given for light polarised across c, where the crystal conducts best. That polarisation's ε₁ first rises through zero at 2.07 eV, but with an ε₂ of 5.3 that is too damped to count as a plasmon. The lowest zero that is sharp, or has little loss, is the plasmon at 12.74 eV. By axis, the lowest plasmons are: none under 8 eV (a zero at 2.07 eV is too damped) across c and 2.00 eV (a zero at 0.36 eV is too damped) along c.", "Up to 8 eV, the mean ε₂ of the transitions between bands has a local peak of 12 at 3.8 eV. For light polarised across c, the ε₂ of the transitions between bands is already over 1 at 0.3 eV, the lowest energy that is looked at, so no onset is given. A clear window, in which it stays under 1 just above the plasmon, is looked for only where the plasmon lies under 5 eV.", "At 633 nm, depending on the polarisation, it reflects 42% across c and 34% along c, a contrast of 8 points.", "Between 0.5 and 5 eV, a small sphere of it in water absorbs with its most prominent peak at 1.93 eV, where its cross-section for each volume is 34 μm² per μm³ and ε is −1.3 + 4.7i for the polarisation that absorbs most. By 5 eV that cross-section has risen further, to 68. The sphere's plasmon needs ε₁ near −3.5 and a small ε₂.", "From 6.86 eV to 7.12 eV, ε₁ is negative for one polarisation and positive for another, and that is the widest of several such stretches. But to count as hyperbolic it has to be larger in size than ε₂ in both, and no such range is 0.05 eV wide. Within that stretch it comes nearest at 6.96 eV, where ε is −1.4 + 3.9i across c and 0.16 + 4.0i along c."]}, "run_times": {"this_property": ["r²SCAN single point with independent-particle optics (10 atoms, 256 k-points, 128-point k-mesh for the optics, 167 bands, k·p interpolation between the k-points): 1.7 min on 4 vCPUs (AMD EPYC)."]}}